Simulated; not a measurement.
{"material": "amorphous SiO₂/largely crystalline HfO₂ with an oxide layer of 50% Ge and 50% Ti", "family": "dipole layers between amorphous silica and largely crystalline hafnia", "design": {"dopant": "Ge", "codopant": "Ti", "share": 50}, "added_cations_1e14_per_cm2": {"Ge": 3.63, "Ti": 3.63}, "method": "Learned potentials made this structure. NEP89 quenched the two films, and PET-MAD relaxed them, and then, with every mass set to 25 u, melted the middle of the stack at 5000 K, held it at 3200 K for 4.5 ps, cooled it to 1400 K in 9 ps and then to 100 K, and relaxed it. r²SCAN at 500 eV (PAW, Γ point, dipole correction) then relaxed it for up to 12 steps, towards 0.12 eV/Å. Atoms tagged 0 stayed where the potentials put them, and those tagged 2 moved as one body. The undoped stacks' and crystalline oxides' values were calculated beforehand in the DFT code, with the same PAW files. A threshold shift is the vacuum step of a blank, which is the same stack with a layer of HfO₂, less this stack's.", "check_against_measurements": "This method missed its check: for six elements, differences between mean shifts were 0.32 V off, where 0.25 was allowed and predicting no change gives 0.44. That supports a large change's direction, and not its size. The other quantities are unchecked. No measured shift was compared for Ge. Measured with Ti alone, in other stacks: about +0.25 V for 1 nm of its oxide (Maeng et al., Applied Physics Letters 96, 082905, 2010).", "limits": "There is no silicon channel, gate metal or fixed charge, and the layer was put at the interface by hand. The potentials have no explicit long-range electrostatics. PET-MAD's energies favour large dipoles more than r²SCAN's do, so it probably exaggerates differences between layers. The slab's free faces can set its gap. The melt's height is fixed by an assumed volume for each oxide, which the added thickness mostly repeats.", "note": "This is one small glass. Its step scatters from glass to glass by 0.6 to 1.2 V, depending on the layer, so only the mean of many is a prediction. A state's shares are as the DFT code divides it among the atoms, and another division would give other shares.", "zero_of_the_shifts": "The blank only adds HfO₂ to HfO₂, which should shift nothing, yet its vacuum step lies 0.26 ± 0.05 V from that of the stack with no layer, for an unknown cause. So the zero of these shifts is unsure by about that much, and those from the blank were mostly more negative than the measured ones. This layer's mean shift is negative from the blank and positive from the stack with no layer, so the calculation doesn't show which way it moves a threshold.", "threshold_shift_of_all_cells_V": {"mean": -0.12, "standard_error": 0.07, "cells": 124, "mean_from_the_stack_with_no_layer": 0.134}, "r2SCAN": {"vacuum_step_hafnia_less_silica_eV": -1.393, "slab_gap_eV": 3.492, "highest_filled_state_shares": {"Si": 0.0, "O": 0.95, "Hf": 0.05, "Ge": 0.0, "Ti": 0.0}, "lowest_empty_state_shares": {"Si": 0.0, "O": 0.2, "Hf": 0.02, "Ge": 0.0, "Ti": 0.77}, "threshold_shift_V": -0.52, "largest_force_left_eV_per_angstrom": 0.132, "dopants": {"Ge": {"effective_coordination_number": 4.16, "oxygen_bond_angstrom": 1.768, "share_of_its_oxygens_on_Si": 0.21, "share_of_its_oxygens_on_Hf": 0.43}, "Ti": {"effective_coordination_number": 4.27, "oxygen_bond_angstrom": 1.851, "share_of_its_oxygens_on_Si": 0.21, "share_of_its_oxygens_on_Hf": 0.5}}, "Si_O_Si_bridges": 44, "oxygens_on_one_Si": 8, "O_O_bonds": 0}, "structure_from_the_learned_potentials": {"cell_angstrom": [10.5, 10.5, 29.0], "elements": "Si Si O O O O Si Si O Si Si Si O O Si O O O O O Si Si Si O Si Si O O Si Si O Si O O O O O Si Si O O O O O O O O O O O Si O Si O O O Si O O O Si O O O O O O O O Si Si O O O O O O O O Hf Hf O Hf Hf O O Hf O O Hf Hf O O O Hf O O O O O O O Hf O O Hf Hf Hf Hf O O Hf Hf O O O Hf Hf O O O O O O Hf O O Hf Hf O O O O Hf O O Hf O O O Hf O Hf O Ge O Ti O Ti O O Ge O O O O O O O O O Ge O Ge Ti O Ti O", "tags": "010100010111011111010101011000001110111100011011101101011010000110011010122222112222222112211212121211111112222112212221112122121212211111221111111111111111111111111111", "positions_angstrom": [[0.085, 1.847, 6.273], [0.924, 7.958, 9.222], [5.733, 1.923, 8.936], [1.593, 3.784, 11.3], [9.48, 2.924, 5.642], [9.494, 8.159, 6.213], [8.336, 3.964, 6.269], [0.503, 8.63, 12.352], [6.788, 7.422, 5.983], [2.942, 2.943, 11.231], [6.799, 1.175, 9.835], [3.046, 0.003, 12.37], [6.843, 3.628, 5.694], [6.531, 8.748, 11.892], [5.452, 9.136, 10.692], [1.458, 2.566, 16.142], [7.824, 6.651, 12.543], [9.377, 8.974, 12.653], [8.656, 5.58, 6.164], [6.37, 10.12, 9.771], [0.212, 9.227, 6.564], [0.027, 3.743, 11.622], [4.4, 2.756, 8.541], [8.594, 3.679, 14.693], [8.275, 7.118, 6.645], [8.846, 6.816, 9.561], [0.856, 8.443, 10.761], [4.267, 8.167, 5.202], [3.259, 9.254, 5.952], [3.869, 7.798, 8.32], [1.657, 8.867, 5.841], [5.261, 3.991, 5.955], [5.69, 2.521, 13.753], [8.115, 5.528, 10.204], [0.724, 7.314, 13.267], [4.216, 2.88, 5.33], [4.122, 9.702, 11.45], [6.83, 2.453, 12.617], [7.266, 5.443, 11.585], [3.544, 3.248, 9.772], [1.594, 2.156, 5.724], [10.28, 0.24, 6.077], [2.362, 7.375, 8.748], [4.835, 8.039, 9.635], [1.619, 9.77, 12.72], [8.092, 7.309, 8.265], [8.304, 1.534, 9.338], [2.732, 1.386, 11.569], [5.675, 5.683, 11.24], [3.715, 9.208, 7.522], [9.211, 2.401, 13.964], [8.626, 8.086, 10.5], [5.203, 6.975, 5.881], [10.303, 2.615, 12.783], [8.313, 3.641, 7.849], [7.048, 1.578, 16.03], [8.07, 8.19, 12.005], [0.012, 2.103, 7.875], [10.41, 6.666, 9.16], [4.516, 6.73, 7.321], [3.172, 1.799, 6.001], [5.078, 5.465, 5.255], [3.427, 1.845, 7.612], [10.161, 5.13, 12.408], [9.85, 3.432, 10.149], [3.462, 0.288, 5.444], [4.916, 3.97, 7.567], [3.769, 0.343, 13.795], [6.36, 1.667, 11.319], [9.313, 2.744, 8.743], [0.056, 5.929, 13.824], [0.502, 9.185, 8.182], [8.412, 9.501, 20.138], [4.428, 4.251, 21.986], [1.951, 2.495, 23.743], [4.76, 6.0, 23.797], [10.01, 2.493, 23.798], [1.952, 5.998, 23.744], [3.447, 5.591, 16.218], [9.716, 6.158, 18.488], [3.318, 9.497, 22.27], [7.2, 9.499, 23.742], [5.905, 7.746, 23.372], [0.654, 4.242, 23.373], [4.428, 0.748, 21.986], [1.9, 7.748, 21.785], [0.653, 7.744, 23.372], [3.314, 7.736, 18.318], [4.731, 9.938, 16.505], [0.656, 0.743, 23.373], [8.568, 9.496, 22.27], [9.371, 6.212, 14.884], [5.856, 6.156, 19.53], [9.68, 0.745, 21.985], [4.075, 2.432, 18.294], [7.15, 7.744, 21.785], [0.246, 0.755, 18.088], [1.951, 9.496, 23.743], [3.069, 9.52, 20.163], [7.202, 5.999, 23.745], [7.978, 0.053, 17.893], [6.13, 4.17, 16.212], [7.139, 4.378, 19.549], [0.471, 7.737, 18.096], [5.442, 1.057, 18.74], [1.782, 7.788, 19.677], [1.557, 4.206, 19.708], [3.317, 6.0, 22.271], [5.903, 0.746, 23.373], [4.76, 9.496, 23.797], [7.198, 2.496, 23.742], [4.384, 9.603, 18.582], [9.718, 9.397, 18.366], [10.011, 5.994, 23.795], [1.9, 4.247, 21.787], [2.936, 0.686, 18.132], [8.567, 2.494, 22.271], [8.568, 5.994, 22.27], [4.758, 2.5, 23.798], [0.599, 9.511, 19.897], [3.089, 2.485, 20.102], [2.878, 4.16, 18.072], [9.678, 4.242, 21.986], [7.878, 2.523, 19.994], [3.318, 2.499, 22.27], [7.15, 0.746, 21.786], [0.532, 2.582, 19.888], [5.903, 4.248, 23.374], [7.827, 5.224, 15.779], [7.148, 4.248, 21.787], [8.21, 4.875, 17.8], [1.9, 0.749, 21.785], [9.679, 7.745, 21.983], [7.006, 7.814, 19.598], [8.363, 6.005, 20.132], [3.1, 5.886, 20.054], [7.144, 0.635, 19.665], [3.986, 3.603, 12.257], [4.429, 7.748, 21.984], [10.01, 9.494, 23.797], [1.558, 0.844, 19.701], [0.551, 5.983, 19.99], [4.213, 5.858, 18.366], [5.845, 9.446, 19.992], [5.911, 8.345, 16.045], [4.479, 7.978, 15.052], [1.702, 4.357, 16.308], [4.264, 2.168, 16.159], [3.569, 0.434, 15.569], [9.825, 9.777, 16.343], [9.661, 1.343, 15.119], [4.55, 5.211, 12.489], [7.115, 9.383, 15.304], [8.444, 7.742, 18.182], [7.366, 3.945, 12.19], [1.135, 5.049, 14.725], [5.443, 5.324, 14.02], [8.035, 1.571, 13.218], [6.692, 6.781, 15.909], [5.353, 3.902, 18.8], [1.907, 10.301, 15.714], [4.134, 6.313, 14.757], [5.778, 8.173, 17.845], [5.855, 2.677, 15.469], [0.579, 0.854, 16.29], [0.497, 4.799, 17.616], [8.151, 0.149, 16.006], [3.29, 6.257, 13.155]]}, "structure_after_r2SCAN": {"cell_angstrom": [10.5, 10.5, 29.0], "elements": "Si Si O O O O Si Si O Si Si Si O O Si O O O O O Si Si Si O Si Si O O Si Si O Si O O O O O Si Si O O O O O O O O O O O Si O Si O O O Si O O O Si O O O O O O O O Si Si O O O O O O O O Hf Hf O Hf Hf O O Hf O O Hf Hf O O O Hf O O O O O O O Hf O O Hf Hf Hf Hf O O Hf Hf O O O Hf Hf O O O O O O Hf O O Hf Hf O O O O Hf O O Hf O O O Hf O Hf O Ge O Ti O Ti O O Ge O O O O O O O O O Ge O Ge Ti O Ti O", "tags": "010100010111011111010101011000001110111100011011101101011010000110011010122222112222222112211212121211111112222112212221112122121212211111221111111111111111111111111111", "positions_angstrom": [[0.085, 1.847, 6.273], [0.941, 7.974, 9.218], [5.733, 1.923, 8.936], [1.653, 3.863, 11.188], [9.48, 2.924, 5.642], [9.494, 8.159, 6.213], [8.336, 3.964, 6.269], [0.547, 8.673, 12.34], [6.788, 7.422, 5.983], [2.977, 2.978, 11.256], [6.834, 1.144, 9.753], [3.108, 0.023, 12.278], [6.843, 3.628, 5.694], [6.561, 8.765, 11.831], [5.483, 9.129, 10.62], [1.891, 2.688, 15.943], [7.864, 6.664, 12.5], [9.413, 8.997, 12.632], [8.656, 5.58, 6.164], [6.402, 10.091, 9.679], [0.212, 9.227, 6.564], [0.105, 3.813, 11.584], [4.4, 2.756, 8.541], [8.622, 3.551, 14.76], [8.275, 7.118, 6.645], [8.89, 6.84, 9.534], [0.891, 8.462, 10.757], [4.267, 8.167, 5.202], [3.259, 9.254, 5.952], [3.869, 7.798, 8.32], [1.657, 8.867, 5.841], [5.261, 3.991, 5.955], [5.998, 2.586, 13.626], [8.206, 5.534, 10.168], [0.781, 7.38, 13.287], [4.216, 2.88, 5.33], [4.124, 9.742, 11.282], [7.131, 2.419, 12.492], [7.412, 5.397, 11.561], [3.674, 3.276, 9.842], [1.594, 2.156, 5.724], [10.28, 0.24, 6.077], [2.362, 7.375, 8.748], [4.872, 7.991, 9.611], [1.693, 9.797, 12.703], [8.092, 7.309, 8.265], [8.333, 1.5, 9.263], [2.706, 1.42, 11.546], [5.805, 5.442, 11.259], [3.715, 9.208, 7.522], [9.411, 2.39, 13.957], [8.678, 8.107, 10.477], [5.203, 6.975, 5.881], [10.508, 2.762, 12.83], [8.313, 3.641, 7.849], [7.318, 1.115, 15.614], [8.103, 8.211, 11.971], [0.012, 2.103, 7.875], [10.444, 6.679, 9.137], [4.516, 6.73, 7.321], [3.172, 1.799, 6.001], [5.078, 5.465, 5.255], [3.427, 1.845, 7.612], [10.256, 5.218, 12.357], [9.864, 3.411, 10.161], [3.462, 0.288, 5.444], [4.916, 3.97, 7.567], [3.998, 0.312, 13.609], [6.525, 1.63, 11.266], [9.313, 2.744, 8.743], [0.146, 5.968, 13.797], [0.502, 9.185, 8.182], [9.155, 9.664, 20.008], [5.168, 4.39, 21.87], [2.691, 2.634, 23.628], [5.5, 6.14, 23.681], [10.75, 2.632, 23.682], [2.691, 6.137, 23.628], [3.709, 5.79, 16.09], [10.372, 6.25, 18.39], [4.057, 9.636, 22.154], [7.94, 9.638, 23.626], [6.645, 7.886, 23.256], [1.394, 4.382, 23.257], [5.168, 0.888, 21.871], [2.64, 7.887, 21.669], [1.393, 7.883, 23.256], [4.105, 7.852, 18.194], [5.21, 9.849, 16.409], [1.396, 0.883, 23.257], [9.308, 9.635, 22.154], [9.39, 6.138, 14.832], [6.551, 6.356, 19.372], [10.42, 0.884, 21.87], [4.792, 2.593, 18.093], [7.89, 7.883, 21.669], [0.879, 0.889, 17.964], [2.691, 9.635, 23.628], [3.792, 9.608, 20.072], [7.942, 6.138, 23.629], [8.674, 0.195, 17.752], [6.488, 3.773, 16.443], [7.752, 4.525, 19.505], [1.17, 7.799, 17.982], [6.184, 1.213, 18.536], [2.534, 7.867, 19.533], [2.294, 4.322, 19.594], [4.057, 6.139, 22.155], [6.643, 0.886, 23.257], [5.499, 9.636, 23.681], [7.938, 2.635, 23.626], [5.107, 9.816, 18.554], [10.434, 9.48, 18.255], [10.751, 6.133, 23.679], [2.64, 4.386, 21.671], [3.64, 0.837, 18.097], [9.307, 2.633, 22.156], [9.308, 6.134, 22.154], [5.497, 2.639, 23.683], [1.348, 9.619, 19.733], [3.809, 2.626, 19.966], [3.526, 4.24, 17.881], [10.418, 4.382, 21.871], [8.553, 2.675, 19.875], [4.057, 2.638, 22.154], [7.89, 0.885, 21.67], [1.238, 2.71, 19.792], [6.642, 4.387, 23.258], [7.943, 5.169, 15.82], [7.888, 4.387, 21.672], [8.715, 5.01, 17.674], [2.64, 0.888, 21.67], [10.418, 7.885, 21.867], [7.7, 7.987, 19.521], [9.059, 6.112, 20.028], [3.805, 6.012, 19.921], [7.857, 0.784, 19.537], [3.926, 3.56, 12.422], [5.169, 7.888, 21.868], [10.75, 9.633, 23.681], [2.253, 0.989, 19.595], [1.25, 6.09, 19.865], [4.933, 5.943, 18.164], [6.563, 9.664, 19.999], [6.335, 8.333, 16.097], [5.156, 8.05, 14.77], [2.135, 4.479, 16.154], [4.684, 2.036, 15.965], [4.057, 0.335, 15.399], [10.442, 9.789, 16.211], [10.002, 1.352, 15.056], [4.761, 5.053, 12.593], [7.822, 8.912, 15.378], [9.139, 7.85, 18.092], [7.703, 3.905, 12.118], [1.267, 5.153, 14.689], [5.754, 5.224, 14.099], [8.339, 1.541, 13.079], [6.4, 6.482, 16.44], [5.923, 4.072, 18.914], [2.4, 10.39, 15.743], [4.554, 6.445, 14.712], [6.629, 8.586, 17.848], [6.316, 2.476, 15.321], [1.051, 1.003, 16.172], [1.065, 4.816, 17.567], [8.686, -0.066, 15.905], [3.658, 6.3, 13.164]]}, "run_times": ["melt and quench of 2 cells with the learned potential PET-MAD, 64 runs (168 atoms): 2,103 to 5,665 s each on 4 vCPUs (AMD EPYC, Intel Xeon).", "r²SCAN relaxation, 126 runs (168 atoms): 106 to 608 s each on 16 vCPUs (AMD EPYC, Intel Xeon).", "HSE06 single point, 4 runs (168 atoms): 455 to 755 s each on 16 vCPUs (AMD EPYC)."]}